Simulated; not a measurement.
{"formula": "Rb3(B12H12)Cl", "space_group": "R-3m", "property": "Seebeck coefficient against doping and temperature", "of": {"carriers": "electrons"}, "method": {"name": "Boltzmann equation at a constant relaxation time, on HSE06's bands with spin–orbit coupling, as our own script fitted them to its levels and r²SCAN's", "program": "The DFT code and BoltzTraP2 26.3.1", "known_error": "In our only tests with gaps over 1 eV in r²SCAN, on three oxides and TiCoSb, whose gaps reach 2.2 eV, it fell short of all 14 measured coefficients, typically by a third."}, "notes": ["BoltzTraP2 interpolated the bands from 82 k-points that symmetry leaves distinct, and misses further points near the edges by about 1 meV.", "Each mass is that of one parabolic band with as many electrons and the same conductivity or Seebeck coefficient.", "The values without an axis are for grains of all orientations side by side.", "While one sign of carrier conducts, the coefficient depends on how the relaxation time changes with energy, and not on its length. The second set of values has scattering in proportion to the density of states, which in doped crystals missed measurements by more, nearly always falling short, and sometimes had the wrong sign.", "Doping only moves the Fermi level in the static crystal's bands, which is crude at 10²¹ per cm³. Phonon drag and polarons are left out, and whether the crystal can be so doped or so heated isn't calculated.", "The remaining notes are on the crystal's structure and ground state.", "The gap in r²SCAN is typically 20 to 30% too narrow, by our tests."], "caution": "Some of these results are doubtful; see the notes after them.", "values": {"net_doping_per_cm3": [1e+18, 1e+19, 1e+20, 1e+21], "seebeck_coefficient_microvolt_per_K": {"300 K": [-388, -199, -62, null], "600 K": [-480, -285, -115, null], "900 K": [-536, -339, -160, null]}, "seebeck_coefficient_with_scattering_by_density_of_states_microvolt_per_K": {"300 K": [-339, -156, -40, null], "600 K": [-430, -237, -77, null], "900 K": [-481, -285, -107, null]}, "seebeck_coefficient_by_axis_microvolt_per_K": {"a": {"300 K": [-389, -200, -63, null], "600 K": [-480, -286, -115, null], "900 K": [-536, -340, -160, null]}, "c": {"300 K": [-387, -198, -62, null], "600 K": [-478, -283, -114, null], "900 K": [-535, -339, -160, null]}}, "conductivity_over_relaxation_time_1e18_per_ohm_m_s": {"300 K": [0.062, 0.62, 5.9, null], "600 K": [0.061, 0.6, 5.8, null], "900 K": [0.059, 0.58, 5.6, null]}, "conductivity_over_relaxation_time_by_axis_1e18_per_ohm_m_s": {"a": {"300 K": [0.065, 0.64, 6.2, null], "600 K": [0.063, 0.63, 6.1, null], "900 K": [0.061, 0.61, 5.9, null]}, "c": {"300 K": [0.058, 0.57, 5.4, null], "600 K": [0.056, 0.55, 5.3, null], "900 K": [0.053, 0.53, 5.1, null]}}, "fermi_level_above_the_conduction_band_bottom_eV": {"300 K": [-0.05, 0.02, 0.17, null], "600 K": [-0.16, -0.03, 0.15, null], "900 K": [-0.29, -0.1, 0.13, null]}, "conductivity_mass_in_electron_masses": {"300 K": [0.45, 0.46, 0.47, null], "600 K": [0.47, 0.47, 0.48, null], "900 K": [0.48, 0.48, 0.5, null]}, "seebeck_mass_in_electron_masses": {"300 K": [0.44, 0.44, 0.46, null], "600 K": [0.45, 0.45, 0.46, null], "900 K": [0.46, 0.46, 0.48, null]}, "highest_power_factor_over_relaxation_time_1e10_W_per_m_K2_s": {"300 K": 2.8, "600 K": 9.9, "900 K": 20}, "doping_at_that_power_factor_per_cm3": {"300 K": 3e+19, "600 K": 6e+20, "900 K": 7e+20}, "seebeck_coefficient_at_that_power_factor_microvolt_per_K": {"300 K": -127, "600 K": -57, "900 K": -78}, "with_a_coefficient_of_at_least_100_microvolt_per_K": {"highest_power_factor_over_relaxation_time_1e10_W_per_m_K2_s": {"600 K": 7.7, "900 K": 16}, "doping_at_that_power_factor_per_cm3": {"600 K": 8e+19, "900 K": 3e+20}, "seebeck_coefficient_at_that_power_factor_microvolt_per_K": {"600 K": -131, "900 K": -101}}, "gap_of_these_bands_eV": 6.4}, "structure": {"cell": {"a": 10.07, "c": 11.329}, "sites": [["Rb", "9d", 0.5, 0, 0.5], ["B", "18h", 0.0586, 0.9414, 0.3817], ["B", "18h", 0.095, 0.905, 0.5282], ["H", "18h", 0.1, 0.9, 0.2979], ["H", "18h", 0.1623, 0.8377, 0.5498], ["Cl", "3a", 0, 0, 0]], "relaxed_in": "r²SCAN", "starting_structure": "a calculated one from the Materials Project"}, "ground_state": {"method": "r²SCAN", "program": "dft", "energy_above_hull_meV_per_atom": 0, "magnetic_order": "none"}, "notes_on_the_results": {"notes": ["The bands are r²SCAN's, corrected by a fit to HSE06's own levels at 36 k-points. Near the edges the fit misses a point that is left out of it by about 7 meV, on average.", "The bands have a gap of 6.40 eV, against a gap of 5.64 eV in r²SCAN with spin–orbit coupling.", "Within 0.3 eV of their bottom, the conduction bands have minima at Γ (one valley). Near the valence band's top the fit misses one of HSE06's own levels by 30 meV.", "A null Seebeck coefficient at one doping is where the Fermi level would lie over 0.5 eV beyond the gap, which wasn't calculated.", "The highest power factor is sought among the dopings of 10¹⁷ to 10²¹ per cm³ that give the coefficient the carriers' own sign, and leave the Fermi level within 0.5 eV of the gap. At 600 and 900 K it is still rising at one of those limits. At 600 and 900 K its coefficient is under 100 μV/K in size, so the carriers' own conduction of heat would leave a poor thermoelectric."]}, "run_times": {"this_property": ["r²SCAN+SOC single point with band energies, 4 runs (28 atoms, 32 k-points): from 10 s (bands at 6 k-points) to 40 s (bands at 76 k-points) on 16 vCPUs (Intel Xeon), summing to 78 s.", "Gaussian-process model of a hybrid's correction to the bands, 3 runs: 2 to 3 s each on 4 vCPUs (Intel Xeon), summing to 7 s.", "HSE06+SOC single point with band energies, 2 runs (28 atoms, 3×3×3 k-mesh, light settings): 3.0 min (bands at 12 k-points) and 3.3 min (bands at 18 k-points) on 16 vCPUs (Intel Xeon).", "BoltzTraP2, band interpolation and Boltzmann transport (28 atoms, 16 bands, 82 irreducible k-points): 6 s on 4 vCPUs (Intel Xeon).", "BoltzTraP2, band interpolation and search for valleys (28 atoms, 16 bands, 82 irreducible k-points): 3 s on 4 vCPUs (Intel Xeon).", "Together these used 2.0 vCPU-hours."]}}